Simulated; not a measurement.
{"formula": "BaMg5Bi4", "space_group": "P-3m1", "property": "point defect", "of": {"defect": "Cr on Mg's site", "site": ["Mg", "2d", "1/3", "2/3", 0.2048]}, "method": {"name": "HSE06 supercell at one k-point, with the atoms held where r²SCAN+rVV10 left them after a search in PBEsol, and corrected for its size", "program": "VASP 6.6.1, with our DFT code for the band gap and the permittivities, and pydefect 0.10.1 for the correction", "known_error": "Twelve levels of V to Ni in five semiconductors, none an oxide or halide, lay 0.2 eV too near the valence band on average and up to 0.75."}, "notes": ["Charges from +4 to −2 were calculated, in a supercell of 60 atoms whose images lie 9.5 Å apart. There, at one mean-value k-point, away from Γ, VASP relaxed 40 defect structures with PBEsol, and then, with r²SCAN+rVV10, the best at each charge that the defect held. A relaxation stops, often at its first step in the second functional, once it is predicted to gain under 4 meV more in the first or 8 meV in the second, and that gain is counted. One that runs out of steps may have up to 50 meV left. The size correction (after Kumagai and Oba) uses a static permittivity of 23 to 24 by axis. Of three sites it is on the one that is lowest at a charge of +4, by 0.00 and 0.75 eV in PBEsol. Its other charges were started only there, and on another site its levels may differ.", "Where Cr has a partly filled d or f shell, its levels are less sure, since its structures and spins come from semilocal functionals, and a hybrid too can misplace such a shell.", "Only the nearest neighbours are listed, so longer bonds may be left out.", "The remaining notes are on the crystal's structure and ground state.", "Without spin–orbit coupling, the gap in r²SCAN+rVV10 of a compound of Pb, Bi or Po can be far wider than the real one, as it is in PbTe and Bi₂Te₃.", "With spin–orbit coupling a gap in r²SCAN+rVV10 is usually too narrow, so it needn't be nearer the real one than the gap without."], "structure": {"cell": {"a": 4.756, "c": 15.643}, "sites": [["Ba", "1a", 0, 0, 0], ["Mg", "1b", 0, 0, 0.5], ["Mg", "2d", "1/3", "2/3", 0.2048], ["Mg", "2d", "1/3", "2/3", 0.67], ["Bi", "2d", "1/3", "2/3", 0.3962], ["Bi", "2d", "1/3", "2/3", 0.8581]], "relaxed_in": "r²SCAN+rVV10", "starting_structure": "a calculated one, made by putting other elements into a structure from the Materials Project or the Crystallography Open Database and relaxing it with the learned potential PET-OMat"}, "values": {"host_band_gap_eV": 0.59, "stable_charges": [0, -1], "transition_levels": [{"charges": "0/-1", "above_valence_band_eV": 0.19, "below_conduction_band_eV": 0.4}]}, "ground_state": {"method": "r²SCAN+rVV10", "program": "our DFT code", "energy_above_hull_meV_per_atom": 7, "magnetic_order": "none"}, "notes_on_the_results": {"notes": ["VASP then ran HSE06 on six of the defect's structures and on the perfect cell, with the atoms held. Those are the states that were stable in r²SCAN or might become so, with any other spin that lay lowest in PBEsol but that neither of the two could hold, and the hybrid hasn't tested any other charge. The valence-band top is the perfect cell's highest level, moved by r²SCAN's step from its k-point to the true top, and the gap of 0.6 eV is HSE06's by our DFT code. Spin–orbit coupling is left out, and may narrow that gap by up to about 1 eV.", "As the Fermi level rises through the gap, the defect's charge goes from 0 to −1. (0/−1) lies 0.19 eV above the valence-band top and 0.40 eV below the conduction-band bottom. No positive state was found to be stable in the gap (though the crossing (+1/0) lies only 0.14 eV inside the valence band).", "Counting from the valence-band top, the study from r²SCAN+rVV10's energies, in the same gap, has (+1/0) at 0.00 eV; (0/−1) at 0.30 eV.", "At a charge of 0, with four unpaired electrons and 88% of the atoms' spin on one Cr, it has 4 Bi at 2.89 to 2.94 Å and 3 Mg at 3.22 to 3.30 Å, where Mg had 4 Bi at 2.92 to 2.99 Å and 3 Mg at 3.37 Å. At a charge of −1, with five unpaired electrons and 95% of the atoms' spin on one Cr, it has 4 Bi at 2.94 to 2.98 Å and 3 Mg at 3.14 to 3.21 Å, where Mg had 4 Bi at 2.92 to 2.99 Å and 3 Mg at 3.37 Å.", "In HSE06 some of the charge is in a band at a charge of +4 and −2, so those are left out."]}, "run_times": {"this_property": ["Our DFT code, r²SCAN single point, 2 runs (10 atoms): 6 s (36 k-points) and 8 s (144 k-points) on 4 vCPUs (AMD EPYC).", "Our DFT code, r²SCAN single point with band energies (10 atoms, 98 k-points, bands at 76 k-points): 11 s on 16 vCPUs (AMD EPYC).", "Our DFT code, r²SCAN single point with band energies, 3 runs (10 atoms, 98 k-points): from 8 s (bands at 5 k-points) to 12 s (bands at 26 k-points) on 4 vCPUs (AMD EPYC), summing to 31 s.", "Our DFT code, HSE06 single point with band energies (10 atoms, 72 k-points, bands at 1 k-point): 69 s on 16 vCPUs (AMD EPYC).", "Our DFT code, r²SCAN single point with band energies (10 atoms, 72 k-points, bands at 4 k-points): 5 s on 4 vCPUs (AMD EPYC).", "Our DFT code, r²SCAN DFPT Γ-point phonons, permittivity and Born charges with their ground state (10 atoms, 144 k-points, 1,125-point k-mesh for the density and further k-points of its own for the field's response): 2.6 min on 16 vCPUs (AMD EPYC).", "pydefect, finite-size charge corrections, 45 runs: 2 to 3 s each on 4 vCPUs, summing to 1.8 min.", "Its runs, timed or not, include those on the perfect crystal, and the semilocal search for the defect's structures."]}}